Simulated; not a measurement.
{"formula": "BaCuFeAmO5", "space_group": "P4mm", "property": "relaxed structure and formation energy", "method": {"name": "r²SCAN+U (U = 2.5 eV on Fe)", "program": "dft", "known_error": "On oxides and halides with a U in our tests, it missed measured formation enthalpies by 0.03 eV per atom and volumes by 1% on average."}, "notes": ["DFT took every step of the relaxation. No distortion of lower symmetry was looked for, except any that an order of spins or orbitals brings, so the crystal may be unstable against one.", "The values with spin–orbit coupling rest on a further run, with no atom moved and the spins started along c. All the others leave it out. With Pa to Cm we haven't tested the coupling's effect on the formation energy against measurement, and it can differ much between functionals and between programs.", "The hull is built from a list of measured and predicted phases of these elements, in the same method. Most of those were relaxed by a learned potential and then loosely by DFT, which in a few left the potential's cell as it was.", "The energies of the metals with a U, and of O₂, F₂ and Cl₂, each have a shift that is fitted to measured formation enthalpies.", "The density takes Am's mass number as 243.", "A label such as O1 counts that element's sites, in the structure's order.", "Our list of phases has no other structure of this formula, so none was compared.", "Nearly all the compounds of Am from which the hull is built are copies of like elements' compounds, so a missing competing phase is likelier than usual.", "r²SCAN binds monovalent Cu in oxides too weakly against divalent Cu and the metal, by about 0.1 eV for each Cu atom in our test against measurement. So it makes Cu₂O unstable against CuO and Cu, though the real one is stable.", "A partly filled 5f shell has several states in r²SCAN, and a calculation can end in one that is up to 0.1 eV per atom above the lowest, with another gap and another ranking of the magnetic orders. In our tests against measurement, r²SCAN bound trivalent americium too weakly, by about 0.8 eV for each Am atom, and tetravalent by 0.4. So it can make americium divalent where it really isn't.", "The moments on americium are the spins alone, without the orbital moment. In trivalent americium, the usual kind, the orbital moment cancels the spin, so americium may really have no moment.", "Americium has no stable isotope, so this crystal is radioactive.", "Its gap is called direct or indirect in the zone of the magnetic cell, which is twice as large as the crystal's primitive cell and folds its bands. r²SCAN puts the filled 5f levels of americium too high and the empty ones too low, so the real gap may be much wider than r²SCAN's, as it was by 1.5 to 2 eV in our tests of three dioxides.", "r²SCAN+U can choose the wrong magnetic order, or give one to a crystal that really has none."], "caution": "Some of these results are doubtful; see the notes after them.", "structure": {"cell": {"a": 3.903, "c": 7.792}, "sites": [["Ba", "1a", 0, 0, 0], ["Cu", "1b", 0.5, 0.5, 0.2569], ["Fe", "1b", 0.5, 0.5, 0.7184], ["Am", "1a", 0, 0, 0.4685], ["O", "1b", 0.5, 0.5, 0.9555], ["O", "2c", 0.5, 0, 0.278], ["O", "2c", 0.5, 0, 0.6558]], "relaxed_in": "r²SCAN+U (U = 2.5 eV on Fe)", "before_relaxation": {"source": "a guess, made by putting other elements into another crystal's structure, with its cell estimated from like compounds, by learned potentials and a fit to DFT's volumes", "space_group": "P4mm", "cell": {"a": 3.883, "c": 7.826}, "sites": [["Ba", "1a", 0, 0, 0], ["Cu", "1b", 0.5, 0.5, 0.2493], ["Fe", "1b", 0.5, 0.5, 0.7082], ["Am", "1a", 0, 0, 0.464], ["O", "1b", 0.5, 0.5, 0.941], ["O", "2c", 0.5, 0, 0.27], ["O", "2c", 0.5, 0, 0.6388]]}}, "values": {"formation_energy_eV_per_atom": -2.336, "energy_above_hull_meV_per_atom": 18, "band_gap_eV": 0.06, "gap_is_direct": false, "least_direct_gap_eV": 0.24, "density_g_per_cm3": 8.11, "volume_Å3_per_atom": 13.19, "magnetic_order": "antiferromagnetic", "kind_of_order_is_decided_in_this_method": true, "net_moment_μB_per_formula_unit": 0.0, "formation_energy_with_spin_orbit_eV_per_atom": -2.355, "band_gap_with_spin_orbit_eV": 0.0, "dimensions_of_bonding": 3, "is_polar": true, "nearest_neighbours_Å": {"Fe–O": 1.85, "Cu–O": 1.96, "Am–O": 2.44, "Ba–O": 2.78}, "neighbours": {"Ba": "12 O (4 at 2.78, 4 at 2.92 and 4 at 3.32 Å) [distorted BaO₁₂ cuboctahedron]", "Cu": "5 O (4 at 1.96 and 1 at 2.35 Å) [CuO₅ square pyramid]", "Fe": "5 O (1 at 1.85 and 4 at 2.01 Å) [FeO₅ square pyramid]", "Am": "8 O (4 at 2.44 and 4 at 2.45 Å) [AmO₈ cube]", "O1": "1 Fe at 1.85 Å, 1 Cu at 2.35 Å (Fe–O–Cu 180°) and 4 Ba at 2.78 Å", "O2": "2 Cu at 1.96 Å (170° apart), 2 Am at 2.45 Å and 2 Ba at 2.92 Å", "O3": "2 Fe at 2.01 Å (152° apart), 2 Am at 2.44 Å and 2 Ba at 3.32 Å"}, "shortest_distances_of_other_pairs_Å": {"Cu–Am": 3.21, "Fe–Am": 3.38, "Ba–Cu": 3.41, "Ba–Fe": 3.53, "Cu–Fe": 3.6, "Ba–Am": 3.65, "Ba–Ba": 3.9, "Cu–Cu": 3.9, "Fe–Fe": 3.9, "Am–Am": 3.9}, "lowest_mixture_of_other_formulas": [{"formula": "Ba2FeAmO6", "space_group": "Fm-3m", "share_of_atoms": 0.37, "formation_energy_eV_per_atom": -2.751, "structure_is_by_analogy": true}, {"formula": "BaFe2O4", "space_group": "Cmc2_1", "share_of_atoms": 0.259, "formation_energy_eV_per_atom": -2.172, "structure_is_from": "the Materials Project"}, {"formula": "AmO2", "space_group": "Fm-3m", "share_of_atoms": 0.222, "formation_energy_eV_per_atom": -3.191}, {"formula": "CuO", "space_group": "C2/c", "share_of_atoms": 0.074, "formation_energy_eV_per_atom": -0.845, "structure_is_from": "the Materials Project"}, {"formula": "Cu", "share_of_atoms": 0.074}], "energy_above_that_mixture_meV_per_atom": 18}, "notes_on_the_results": {"notes": ["Through its 12 O, Ba shares faces with 4 Ba, 4 Cu, 4 Fe and 2 Am, and corners with 4 Ba and 8 Am. Through its 5 O, Cu shares faces with 4 Ba, edges with 4 Am, and corners with 4 Cu (Cu–O–Cu 170°) and 1 Fe. Through its 5 O, Fe shares faces with 4 Ba, edges with 4 Am, and corners with 1 Cu and 4 Fe (Fe–O–Fe 152°). Through its 8 O, Am shares faces with 2 Ba, edges with 4 Cu, 4 Fe and 4 Am, and corners with 8 Ba.", "The formation energy is relative to bcc Ba, fcc Cu, Fe's fitted energy, distorted double hcp Am (antiferromagnetic in r²SCAN, unlike the real metal) and O₂'s fitted energy.", "The relaxed crystal is itself among the listed phases, one built by analogy with a form of BaSmCuFeO₅.", "Occupations of the d shells' natural orbitals, out of 1 for each spin, with U = 2.5 eV on Fe: Fe, majority 1.00 × 3, 0.99, 0.98 and minority 0.27, 0.25, 0.16 × 2, 0.10.", "The electrons with a U may settle in several states, and this is the lowest that a search found in this cell.", "With spin–orbit coupling it has no gap, as the valence and conduction bands touch."]}, "run_times": {"relaxation_and_ground_state": ["r²SCAN+U single point, 18 runs (spin-polarised): from 28 s (9 atoms, 72 k-points) to 4.2 min (9 atoms, 810 k-points) on 4 vCPUs (Intel Xeon), summing to 22 min.", "r²SCAN+U single point, 5 runs (18 atoms, spin-polarised): from 19 s (72 k-points, light settings) to 3.2 min (392 k-points) on 16 vCPUs (Intel Xeon), summing to 5.2 min.", "r²SCAN+U search for the lowest filling of the orbitals, 2 runs (18 k-points, spin-polarised, light settings): 36 s (9 atoms) and 45 s (18 atoms) on 4 vCPUs (Intel Xeon).", "r²SCAN+U relaxation, 2 runs (spin-polarised): 2.7 min (9 atoms, 300 k-points, 10 steps) and 3.2 min (18 atoms, 150 k-points, 9 steps) on 16 vCPUs.", "r²SCAN+U single point with band energies, 3 runs (18 atoms, spin-polarised): from 93 s (120 k-points, bands at 15 k-points) to 3.6 min (392 k-points, bands at 182 k-points) on 16 vCPUs (Intel Xeon), summing to 8.1 min.", "r²SCAN+U+SOC single point with band energies (18 atoms, 120 k-points, bands at 15 k-points): 2.2 min on 16 vCPUs (AMD EPYC).", "Together these used 7.3 vCPU-hours."]}}